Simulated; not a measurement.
{"material": "amorphous Si₆₃B₃₇ oxynitride with 12% N", "family": "silicate glasses and oxynitrides", "design": {"base": "B", "second": "Si", "second_percent": 63, "third": null, "third_percent": 0, "fourth": null, "fourth_percent": 0, "nitrogen": 12}, "nominal_atomic_percent": {"B": 13.64, "N": 7.58, "O": 55.55, "Si": 23.23}, "method": "One cell of this glass, which learned potentials quenched from the melt and DFT then relaxed. One cell's values scatter about the glass's. Springs kept the hot anions from pairing. So fast a quench leaves more disorder than a real glass has, and the composition may really crystallise or unmix. VASP then calculated the cells in r²SCAN+rVV10 at one k-point, without spin. A cell counts as relaxed if no force is over 0.15 eV/Å. A learned potential proposes how the ions follow a strain or a field, and directions in which it slides are pinned. That can leave one cell's modulus a fifth too high. The moduli are Voigt's averages, an upper bound. Neighbours are counted within 1.32 times the cation's usual distance to its three nearest anions, and their means are over the cations. The mean bond length averages each kind of bond's median. The formation energy is from the elements' crystals and molecules, whose runs had their own cutoff and k-meshes, with no correction. The electrons' responses are plain r²SCAN's. The spectrum is of independent electrons on a finer mesh, with the empty bands raised by HSE06's shift. Tauc's line is fitted where α is 30,000 to 200,000 per cm, and no gap is given where it ends well below the cells' lowest transitions. The index is at 633 nm, from ε∞ in a finite field, with that spectrum's dispersion.", "check_against_measurements": {"summary": "Against measurements on dense films and bulk glasses of oxides and oxynitrides, this method's mean error, and its root-mean-square error in a change, were: density 1% low and 5% (45 cases); Young's modulus 18% low and 21% (29 cases); index 1% high and 3% (34 cases); dielectric constant κ 3% low and 37% (76 cases); Tauc gap 13% low and 23% (31 cases, and 1 with no value). Over amorphous materials of all sorts, they were 1% high and 2% for 50 bond lengths, and 1% high and 13% for 53 coordination numbers. No formation energy or thermal conductivity was compared.", "properties": {"density": {"bar": "met", "least_change_taken_as_resolved": "12%"}, "Young's modulus": {"bar": "missed, with an error in a change of 21% (23% among films), against a bar of 11% and 64% for predicting no change", "least_change_taken_as_resolved": "26%"}, "refractive index": {"bar": "missed, with an error in a change of 4.1% among films, against a bar of 3.5% and 19% for predicting no change", "least_change_taken_as_resolved": "7%"}, "dielectric constant κ": {"bar": "missed, with an error in a change of 37% (45% among films), against a bar of 15% and 90% for predicting no change", "least_change_taken_as_resolved": "57%"}, "Tauc gap": {"bar": "missed, with an error in a change of 23%, against a bar of 9% and 39% for predicting no change", "least_change_taken_as_resolved": "26%"}, "mean bond length": {"bar": "missed, with an error in a change of 2.7% among films, against a bar of 2% and 22% for predicting no change", "least_change_taken_as_resolved": "4%"}, "mean coordination number": {"bar": "missed, with an error in a change of 13% (15% among films), against a bar of 10% and 69% for predicting no change", "least_change_taken_as_resolved": "17%"}}}, "caution": "Some of these results are doubtful; see the notes after them.", "atoms_in_the_cell": {"B": 14, "N": 8, "O": 57, "Si": 24}, "density_g_per_cm3": 2.194, "youngs_modulus_gpa": 58.681, "mean_coordination": 3.605, "mean_bond_length_angstrom": 1.559, "formation_energy_ev_per_atom": -2.541, "static_dielectric_constant": 4.169, "refractive_index": 1.525, "tauc_gap_ev": 6.11, "bulk_modulus_gpa": 40.432, "shear_modulus_gpa": 23.321, "electronic_dielectric_constant": 2.295, "hse06_gap_between_levels_at_gamma_ev": 4.629, "failures": [], "structure_from_the_learned_potential": {"cubic_cell_side_angstrom": 11.197, "positions_angstrom": {"B": [[8.185, 6.395, 2.41], [0.689, 0.32, 0.897], [3.435, 10.451, 4.09], [2.093, 9.893, 2.003], [7.98, 2.178, 2.912], [0.639, 2.313, 3.185], [8.597, 6.133, 6.919], [10.56, 2.052, 7.629], [3.489, 6.667, 3.575], [9.851, 8.716, 4.284], [2.716, 1.629, 0.097], [6.068, 9.874, 4.166], [5.04, 3.962, 5.806], [4.215, 5.896, 9.834]], "N": [[9.286, 5.634, 2.104], [2.21, 10.139, 3.433], [2.138, 4.491, 5.831], [1.919, 11.134, 7.688], [7.275, 7.268, 2.681], [3.557, 0.226, 5.139], [5.577, 5.818, 9.321], [0.764, 10.177, 1.406]], "O": [[5.806, 3.553, 10.81], [1.641, 3.064, 3.661], [1.368, 4.904, 8.355], [0.74, 7.268, 9.269], [9.672, 3.487, 0.214], [7.474, 2.762, 6.436], [8.071, 9.214, 7.508], [8.465, 1.809, 4.139], [4.122, 7.325, 2.508], [3.439, 2.697, 0.501], [10.567, 0.694, 7.695], [8.958, 9.18, 1.641], [3.507, 7.326, 4.767], [6.916, 3.013, 2.785], [7.782, 5.294, 11.046], [3.273, 6.631, 9.201], [4.235, 0.523, 7.765], [4.677, 9.811, 3.563], [6.3, 9.627, 5.467], [1.838, 1.088, 0.995], [2.875, 5.488, 3.375], [0.524, 10.556, 5.612], [8.132, 0.243, 6.231], [10.771, 9.34, 7.659], [8.602, 1.712, 1.797], [4.48, 2.724, 5.985], [9.892, 7.378, 4.106], [6.108, 1.035, 4.902], [2.096, 7.164, 7.03], [10.363, 5.949, 10.871], [0.405, 0.996, 3.559], [7.407, 3.982, 8.779], [9.302, 7.673, 9.2], [10.72, 0.929, 0.479], [0.074, 7.552, 2.003], [9.464, 2.625, 8.201], [4.842, 7.216, 7.04], [3.51, 9.249, 6.467], [10.711, 9.559, 3.546], [5.293, 4.689, 6.904], [3.23, 9.499, 1.324], [5.929, 9.013, 1.296], [8.94, 9.275, 5.085], [10.662, 8.667, 11.031], [2.617, 2.696, 8.038], [5.455, 4.376, 4.547], [0.377, 5.377, 3.701], [7.298, 6.45, 7.225], [8.999, 4.839, 6.826], [9.528, 7.119, 6.757], [2.857, 1.042, 10.078], [3.805, 5.223, 10.955], [4.449, 2.215, 3.398], [7.059, 9.99, 3.263], [4.899, 4.361, 1.931], [10.958, 2.864, 2.298], [0.301, 2.796, 7.009]], "Si": [[10.632, 6.43, 2.993], [6.673, 4.673, 10.017], [9.278, 5.039, 0.425], [5.776, 6.054, 7.61], [9.454, 8.392, 7.77], [10.0, 2.218, 1.17], [0.643, 10.688, 4.035], [1.761, 4.609, 4.255], [1.632, 3.752, 7.199], [4.464, 3.923, 0.445], [10.592, 7.362, 10.121], [7.826, 9.874, 6.076], [3.328, 10.791, 6.752], [5.424, 3.51, 3.167], [7.557, 1.51, 5.446], [3.465, 7.645, 6.343], [4.514, 8.801, 2.045], [8.34, 3.554, 7.559], [0.347, 10.712, 7.219], [7.418, 8.839, 2.122], [2.866, 1.179, 8.476], [4.566, 1.568, 4.882], [10.643, 8.975, 1.415], [1.841, 6.434, 8.46]]}}, "structure_relaxed_by_dft": {"cubic_cell_side_angstrom": 11.186, "positions_angstrom": {"B": [[8.166, 6.391, 2.468], [0.691, 0.314, 0.886], [3.422, 10.41, 4.082], [2.093, 9.869, 2.0], [7.989, 2.19, 2.967], [0.646, 2.298, 3.22], [8.556, 6.158, 6.865], [10.593, 2.097, 7.503], [3.463, 6.664, 3.524], [9.844, 8.7, 4.304], [2.732, 1.634, 0.099], [6.06, 9.867, 4.151], [4.996, 3.949, 5.812], [4.206, 5.885, 9.797]], "N": [[9.276, 5.638, 2.148], [2.196, 10.084, 3.436], [2.275, 4.519, 5.817], [1.911, 11.124, 7.688], [7.281, 7.282, 2.766], [3.548, 0.208, 5.118], [5.576, 5.84, 9.294], [0.769, 10.168, 1.405]], "O": [[5.81, 3.568, 10.76], [1.654, 3.048, 3.691], [1.304, 4.888, 8.285], [0.719, 7.237, 9.261], [9.631, 3.486, 0.261], [7.423, 2.726, 6.503], [8.031, 9.195, 7.529], [8.471, 1.849, 4.206], [4.123, 7.324, 2.48], [3.457, 2.7, 0.508], [10.556, 0.738, 7.575], [8.956, 9.157, 1.647], [3.402, 7.347, 4.705], [6.927, 3.026, 2.822], [7.753, 5.324, 11.09], [3.245, 6.567, 9.131], [4.231, 0.508, 7.745], [4.676, 9.792, 3.546], [6.285, 9.598, 5.454], [1.839, 1.087, 0.978], [2.881, 5.466, 3.32], [0.55, 10.44, 5.619], [8.101, 0.222, 6.246], [10.723, 9.367, 7.717], [8.609, 1.692, 1.86], [4.46, 2.693, 5.975], [9.919, 7.359, 4.151], [6.105, 1.026, 4.884], [2.028, 7.184, 7.0], [10.343, 5.93, 10.89], [0.413, 0.986, 3.615], [7.501, 4.068, 8.795], [9.273, 7.663, 9.233], [10.705, 0.932, 0.479], [0.1, 7.532, 2.04], [9.539, 2.72, 8.107], [4.779, 7.157, 6.955], [3.487, 9.231, 6.44], [10.676, 9.557, 3.535], [5.308, 4.643, 6.923], [3.244, 9.512, 1.315], [5.953, 8.986, 1.282], [8.927, 9.251, 5.104], [10.67, 8.636, 11.053], [2.605, 2.696, 8.035], [5.408, 4.375, 4.551], [0.398, 5.359, 3.745], [7.261, 6.487, 7.18], [8.915, 4.856, 6.692], [9.518, 7.128, 6.785], [2.888, 1.053, 10.064], [3.809, 5.224, 10.932], [4.453, 2.203, 3.374], [7.058, 9.995, 3.256], [4.932, 4.362, 1.915], [10.961, 2.838, 2.316], [0.361, 2.795, 6.848]], "Si": [[10.639, 6.408, 3.03], [6.683, 4.714, 10.008], [9.25, 5.044, 0.476], [5.752, 6.051, 7.577], [9.423, 8.394, 7.808], [9.985, 2.207, 1.193], [0.649, 10.652, 4.045], [1.804, 4.601, 4.258], [1.674, 3.754, 7.137], [4.476, 3.929, 0.434], [10.576, 7.34, 10.137], [7.801, 9.844, 6.086], [3.309, 10.773, 6.734], [5.423, 3.511, 3.167], [7.533, 1.502, 5.48], [3.402, 7.627, 6.288], [4.528, 8.798, 2.018], [8.339, 3.591, 7.524], [0.34, 10.697, 7.209], [7.419, 8.825, 2.136], [2.873, 1.176, 8.465], [4.557, 1.549, 4.862], [10.646, 8.957, 1.451], [1.8, 6.413, 8.413]]}}, "notes_on_the_results": {"known_limit": "Over the 6 cells of amorphous Si₆₃B₃₇ oxynitride with 12% N, 5 of the 82 B atoms have only two neighbours. The learned potential's fast quench often leaves such atoms, so boron's coordination here, and the properties that depend on it, needn't be a real glass's."}, "run_times": ["melt and quench on the learned potential PET-MAD-S 1.6 (with VASP's single points, to correct its pressure), 6 runs (98 to 103 atoms): 5,316 to 6,626 s each on 4 vCPUs (AMD EPYC).", "r²SCAN+rVV10 relaxation in VASP, 6 runs (98 to 103 atoms): 258 to 943 s each on 16 vCPUs (AMD EPYC, Intel Xeon).", "r²SCAN response to a field in VASP, 4 runs (98 to 103 atoms): 578 to 1,351 s each on 16 vCPUs (AMD EPYC, Intel Xeon).", "r²SCAN+rVV10 force constants in VASP, 4 runs (98 to 103 atoms): 548 to 844 s each on 16 vCPUs (AMD EPYC).", "r²SCAN+rVV10 elastic constants in VASP, 6 runs (98 to 103 atoms): 566 to 1,457 s each on 16 vCPUs (AMD EPYC, Intel Xeon).", "HSE06 levels in VASP, 4 runs (98 to 103 atoms): 143 to 188 s each on 16 vCPUs (AMD EPYC).", "r²SCAN optical spectrum in VASP, 4 runs (98 to 103 atoms): 466 to 662 s each on 16 vCPUs (AMD EPYC).", "r²SCAN response to a field in VASP (again, by damped steps, as the Born charges had missed their sum rule), 2 runs (98 to 103 atoms): 1,045 to 1,869 s each on 16 vCPUs (AMD EPYC, Intel Xeon)."]}